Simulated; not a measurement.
{"formula": "Tl4PaU3O12", "space_group": "Im-3m", "property": "altermagnetism and spin splitting", "method": {"name": "r²SCAN+U (U = 1 eV on uranium)", "program": "dft", "known_error": "Its classing of a given order agreed with a second analysis for all 137 antiferromagnets in our tests, so it is as sure as the calculated order and structure."}, "notes": ["In the calculated order, spins are opposed in all of the U–U pairs at 4.34 Å and in none at 6.14 Å. The real crystal's pattern can be another.", "The values leave out spin–orbit coupling.", "The remaining notes are on the crystal's structure and ground state.", "Few compounds of Pa have been made, so a missing competing phase is likelier than usual.", "The moments on uranium are the spins alone, without the orbital moment, which opposes the spin and is usually as large or larger. The real moments on uranium, and their order, may be quite different, or they may vanish.", "In our tests on UO₂, CeO₂ and CeF₃, the gap in r²SCAN+U was about 1 to 3 eV too narrow (against the measured gaps in Chen and Kaltsoyannis, J. Phys. Chem. C 126, 11426, 2022; Lukens et al., Chemical Science, 2023; and Itoh et al., Journal of Luminescence, 2009).", "With spin–orbit coupling a gap in r²SCAN+U is usually too narrow, so it needn't be nearer the real one than the gap without.", "r²SCAN+U can choose the wrong magnetic order, or give one to a crystal that really has none."], "caution": "The crystal's structure or ground state is in some doubt; see the notes after the results.", "structure": {"cell": {"a": 8.689}, "sites": [["Tl", "8c", 0.25, 0.25, 0.25], ["Pa", "2a", 0, 0, 0], ["U", "6b", 0, 0.5, 0.5], ["O", "12d", 0.25, 0, 0.5], ["O", "12e", 0.2514, 0, 0]], "relaxed_in": "r²SCAN+U (U = 1 eV on uranium)", "starting_structure": "a calculated one from the Alexandria database"}, "values": {"is_altermagnet": false, "largest_spin_moment_within_a_sphere_μB": 0.93}, "ground_state": {"method": "r²SCAN+U", "program": "dft", "energy_above_hull_meV_per_atom": 0, "magnetic_order": "antiferromagnetic"}, "notes_on_the_results": {"notes": ["It isn't an altermagnet, since a translation takes one spin's atoms to the other's, which makes the two spins' bands the same at every k-point. None of the orders that were searched is one.", "The remaining notes are on the crystal's structure and ground state.", "The ground state's band edges weren't searched for again with spin–orbit coupling, so its gap with that may be too wide."]}}